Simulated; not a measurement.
{"formula": "Cs2PtCl4", "space_group": "P4/mmm", "property": "surface energy and band edges", "of": {"face": "(1 0 0)", "termination": "half a plane of Cs, with 2 Cl at 2.00 Å beneath it as cut"}, "method": {"name": "r²SCAN+rVV10 on a slab, with HSE06 for the band edges that are marked so", "program": "dft", "known_error": "In our tests on ten faces, ionisation energies were on average 0.4 eV off in HSE06 and 0.8 in r²SCAN, and up to 1.1 and 1.7 too low (MgO), and seven faces' affinities 0.3 and 0.4 eV off on average, and up to 0.9 and 1.2; the surface energy is untested."}, "notes": ["The cut leaves half of one plane on each side, and a face that ends in a whole plane can have very different values.", "The cut breaks 11.7 Cs–Cl (3.49 Å) bonds per nm², for the two new faces together.", "The slab is bare and stoichiometric. A learned potential (PET-OMat) chose its cut and starting positions, from which r²SCAN+rVV10 relaxed it, with its middle held. A reconstruction may have been missed.", "The remaining notes are on the crystal's structure and ground state.", "In our tests on compounds of Rh, Ir, Pd, Pt or Au with oxygen or a halogen, the gap in r²SCAN+rVV10 was typically 30 to 50% narrower than HSE06's, which may itself be too wide.", "With spin–orbit coupling a gap in r²SCAN+rVV10 is usually too narrow, so it needn't be nearer the real one than the gap without."], "values": {"surface_energy_J_per_m2": 0.22, "ionisation_energy_eV": 4.36, "electron_affinity_eV": 2.01, "ionisation_energy_hse06_eV": 5.11, "electron_affinity_hse06_eV": 1.5, "gap_at_face_eV": 2.35, "tensile_surface_stress_averaged_over_directions_N_per_m": -0.1, "outer_atoms_move_out_from_slab_middle_A": {"Cs": -0.34}}, "structure": {"cell": {"a": 7.274, "c": 4.703}, "sites": [["Cs", "2e", 0, 0.5, 0.5], ["Pt", "1a", 0, 0, 0], ["Cl", "4j", 0.2251, 0.2251, 0]], "relaxed_in": "r²SCAN+rVV10", "starting_structure": "a calculated one from the Materials Project", "slab": {"atoms": 42, "thickness_A": 21.8, "surface_cell": {"a": 7.27, "b": 9.41, "gamma": 90.0}}}, "ground_state": {"method": "r²SCAN+rVV10", "program": "dft", "energy_above_hull_meV_per_atom": 45, "magnetic_order": "none"}, "notes_on_the_results": {"notes": ["The values leave out spin–orbit coupling, which takes the crystal's gap from 2.35 to 2.05 eV, and can move both band edges.", "The remaining notes are on the crystal's structure and ground state.", "The crystal's relaxation began in space group Cmcm with 14 atoms in the primitive cell, and ended within 0.03 Å of the higher symmetry of space group P4/mmm."]}, "run_times": {"this_property": ["The learned potential PET-OMat, first guess at the structure, which DFT may not use (7 atoms): 12 s on 4 vCPUs (AMD EPYC).", "The learned potential PET-OMat, screening and relaxations of candidate slabs, 3 runs (at most 128 atoms): from 35 s (1 face) to 3.1 min (12 faces) on 16 vCPUs, summing to 5.1 min.", "r²SCAN+rVV10 relaxation in a fixed cell, 6 runs (cell with vacuum): from 15 s (42 atoms, 4 k-points, 2 steps) to 39 s (42 atoms, 4 k-points, 5 steps) on 16 vCPUs, summing to 2.4 min.", "r²SCAN+rVV10 single point, 7 runs (cell with vacuum): from 13 s (28 atoms, 9 k-points) to 25 s (56 atoms, 6 k-points) on 16 vCPUs (AMD EPYC), summing to 2.1 min.", "r²SCAN+rVV10 single point, 5 runs: from 10 s (7 atoms, 63 k-points) to 37 s (28 atoms, 4 k-points, cell with vacuum) on 4 vCPUs, summing to 1.8 min.", "r²SCAN+rVV10 single point with band energies, 3 runs (cell with vacuum): from 33 s (42 atoms, 9 k-points, bands at 14 k-points) to 56 s (56 atoms, 6 k-points, bands at 12 k-points) on 16 vCPUs (AMD EPYC), summing to 2.1 min.", "r²SCAN+rVV10 single point with band energies, 2 runs (7 atoms, bands at 1 k-point): 6 s (45 k-points) and 7 s (54 k-points) on 4 vCPUs.", "HSE06 single point with band energies (7 atoms, 54 k-points, bands at 2 k-points): 14 s on 16 vCPUs (AMD EPYC).", "HSE06 single point, 3 runs (4 k-points, cell with vacuum): from 47 s (28 atoms) to 2.8 min (42 atoms) on 16 vCPUs, summing to 4.6 min.", "Together these used 4.6 vCPU-hours.", "These runs were for 3 cuts of its faces together."]}}